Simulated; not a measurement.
{"formula": "Ba2CaAl2As4", "space_group": "C2/m", "property": "self-trapping of a carrier as a small polaron", "of": {"carrier": "electron"}, "method": {"name": "r²SCAN+rVV10 supercell at one k-point, searched from several distortions in PBEsol, with the carrier's self-interaction avoided by taking its energy from an orbital of the distorted, neutral cell and its forces from a run with a twentieth of it", "program": "VASP 6.6.1, with our DFT code for the permittivities", "known_error": "In 34 cases in oxides and halides, of which only three were free holes, it agreed with measurement on whether a carrier traps itself."}, "notes": ["A starting distortion around a single atom was calculated for Ba, and for no other element.", "Only a few of the crystal's bonds and sites were distorted, so a trap elsewhere isn't ruled out."], "caution": "The crystal's structure or ground state is in some doubt; see the notes after the results.", "values": {"trapping_energy_eV": 0.0}, "structure": {"cell": {"a": 15.914, "b": 4.129, "c": 7.767, "beta": 109.65}, "sites": [["Ba", "4i", 0.1235, 0, 0.5445], ["Ca", "2a", 0, 0, 0], ["Al", "4i", 0.3296, 0, 0.0231], ["As", "4i", 0.2106, 0, 0.181], ["As", "4i", 0.475, 0, 0.2502]], "relaxed_in": "r²SCAN+rVV10", "starting_structure": "a calculated one from the Alexandria database"}, "ground_state": {"method": "r²SCAN+rVV10", "program": "our DFT code", "energy_above_hull_meV_per_atom": 5, "magnetic_order": "none"}, "notes_on_the_results": {"notes": ["The supercell has 54 atoms, and its images lie 11.0 Å apart. In that cell, at one mean-value k-point, away from Γ, VASP relaxed two starting distortions with PBEsol, in which none bound the electron, and then the likeliest of them with r²SCAN+rVV10. In r²SCAN+rVV10, at that k-point, the undistorted cell's lowest empty orbital is 69% on Ba, 18% on As, 7% on Al and 5% on Ca, counting only what lies within spheres about the atoms, which would miss much of it if it is s-like.", "No self-trapped electron was found. From the likeliest starting structure it spread too far to count as localised in both functionals, even when the forces that it exerts on the atoms were artificially increased. So the trapping energy is given as 0. A large polaron, wider than the cell, isn't ruled out.", "The remaining notes are on the crystal's structure and ground state.", "At its size, the gap in r²SCAN+rVV10 is typically 20 to 40% too narrow, by our tests, and can be under half the real one."]}, "run_times": {"this_property": ["Our DFT code, r²SCAN single point, 2 runs (9 atoms): 9 s (48 k-points) and 16 s (160 k-points) on 4 vCPUs (AMD EPYC).", "Our DFT code, r²SCAN single point with band energies (9 atoms, 96 k-points, bands at 178 k-points): 15 s on 16 vCPUs (AMD EPYC).", "Our DFT code, r²SCAN single point with band energies, 2 runs (9 atoms, 96 k-points): 19 s (bands at 32 k-points) and 19 s (bands at 26 k-points) on 4 vCPUs (AMD EPYC).", "Our DFT code, r²SCAN DFPT Γ-point phonons, permittivity and Born charges with their ground state (9 atoms, 160 k-points, further k-points of its own for the field's response): 95 s on 16 vCPUs (AMD EPYC)."]}}